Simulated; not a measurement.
{"formula": "Y2NiIr4Ge3", "space_group": "P-4m2", "property": "magnetic moments under pressure", "method": {"name": "r²SCAN, from cells of slightly less and more volume with the shape and atoms relaxed, at 0 K", "program": "dft", "known_error": "In our tests of r²SCAN on three strongly magnetic metals, the net moment's fall with pressure was within 12% of the measured one in two of them, but three times too small in YFe₂, and in 29 crystals whose d ln m/d ln V was 1 or more, another meta-GGA found no magnetic order in half, and typically differed by a factor of two in the rest."}, "notes": ["The values leave out spin–orbit coupling."], "caution": "The crystal's structure or ground state is in some doubt; see the notes after the results.", "values": {"log_moment_slope_with_log_volume": 10.7, "hydrostatic_bulk_modulus_GPa": 178}, "structure": {"cell": {"a": 4.117, "c": 10.207}, "sites": [["Y", "2g", 0, 0.5, 0.2472], ["Ni", "1a", 0, 0, 0], ["Ir", "1c", 0.5, 0.5, 0.5], ["Ir", "1d", 0, 0, 0.5], ["Ir", "2g", 0, 0.5, 0.8681], ["Ge", "1b", 0.5, 0.5, 0], ["Ge", "2g", 0, 0.5, 0.633]], "relaxed_in": "r²SCAN", "starting_structure": "a calculated one from the Alexandria database"}, "ground_state": {"method": "r²SCAN", "program": "dft", "energy_above_hull_meV_per_atom": 44, "magnetic_order": "ferromagnetic", "kind_of_order_is_decided_in_this_method": false}, "notes_on_the_results": {"notes": ["With 2% less and more volume (steps of 0.02 in ln V), and the shape and atoms relaxed, in the same magnetic order, the pressure changes by +3.73 and −3.41 GPa, which is a bulk modulus of 178 GPa. Each 1% of volume changes a by 0.37% and c by 0.26%.", "The integral of the spin density's size, which is 0.06 μB per atom, changes by −24.57% when squeezed and by +18.07% when stretched, so d ln m/d ln V is 10.66. The net moment changes by −0.090 and +0.067 μB per formula unit.", "The remaining notes are on the crystal's structure and ground state.", "The magnetic order is undecided, since the lowest states are too close to rank with confidence. DFT often gives a metal weak moments that the real one lacks, so this one's may not be real."]}, "run_times": {"this_property": ["r²SCAN relaxation in a fixed cell, 6 runs (10 atoms, 486 k-points, spin-polarised): from 28 s (1 step) to 83 s (4 steps) on 16 vCPUs (Intel Xeon), summing to 5.5 min."]}}